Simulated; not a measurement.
{"formula": "TaAuAl", "space_group": "P4/nmm", "property": "relaxed structure and formation energy", "method": {"name": "r²SCAN", "program": "our DFT code", "known_error": "On alloys and other crystals with few anions or none in our tests, it missed measured formation enthalpies by 0.05 eV per atom and volumes by 1.5% on average. Its competing phases and elements may have used any of our builds. Put on one zero, their energies agreed within 0.13 meV per atom in nine of ten, but about one magnetic run in fifty ended in another state."}, "notes": ["A learned potential took the relaxation's first steps, and DFT finished it. No distortion of lower symmetry was looked for, except any that an order of spins or orbitals brings, so the crystal may be unstable against one.", "The values with spin–orbit coupling rest on a further run, with no atom moved. All the others leave it out. In our tests on six compounds, our DFT code and VASP differed by 0.01 eV per atom on average in the coupling's effect on the formation energy.", "The hull is built from a list of measured and predicted phases of these elements, in the same method. Most of those were relaxed by a learned potential and then loosely by DFT, which in a few left the potential's cell as it was.", "In our tests the cohesive energies of 22 transition metals missed by 0.4 eV per atom on average, and a compound carries its elements' errors in proportion.", "The states at the Fermi level are averaged over about 0.1 eV.", "The formation energy is relative to bcc Ta, fcc Au and fcc Al."], "values": {"formation_energy_eV_per_atom": -0.256, "energy_above_hull_meV_per_atom": 86, "cohesive_energy_eV_per_atom": 5.25, "band_gap_eV": 0.0, "states_at_fermi_level_per_eV_per_atom": 0.44, "unenhanced_sommerfeld_coefficient_mJ_per_K2_per_mol_of_atoms": 1.04, "density_g_per_cm3": 13.13, "volume_Å3_per_atom": 17.07, "magnetic_order": "none", "formation_energy_with_spin_orbit_eV_per_atom": -0.27, "band_gap_with_spin_orbit_eV": 0.0, "states_at_fermi_level_with_spin_orbit_per_eV_per_atom": 0.43, "dimensions_of_bonding": 3, "is_polar": false, "nearest_neighbours_Å": {"Au–Al": 2.7, "Ta–Ta": 2.72}, "neighbours": {"Ta": "8 Ta (4 at 2.72 and 4 at 3.42 Å), 1 Au at 2.85 Å and 5 Al (1 at 2.89 and 4 at 2.91 Å)", "Au": "5 Al (4 at 2.70 and 1 at 3.04 Å), 1 Ta at 2.85 Å and 4 Au at 3.03 Å", "Al": "5 Au (4 at 2.70 and 1 at 3.04 Å) and 5 Ta (1 at 2.89 and 4 at 2.91 Å)"}, "shortest_distances_of_other_pairs_Å": {"Al–Al": 3.42}, "lowest_mixture_of_other_formulas": [{"formula": "Ta2AuAl3", "space_group": "P6_3/mmc", "share_of_atoms": 0.507, "formation_energy_eV_per_atom": -0.431, "structure_is_from": "Alexandria"}, {"formula": "Ta3Au2", "space_group": "I4/mmm", "share_of_atoms": 0.274, "formation_energy_eV_per_atom": -0.172, "structure_is_by_analogy": true}, {"formula": "Au7Al4", "space_group": "P2_1/m", "share_of_atoms": 0.219, "formation_energy_eV_per_atom": -0.349, "structure_is_from": "our own calculations"}], "energy_above_that_mixture_meV_per_atom": 86}, "structure": {"origin_choice": 2, "cell": {"a": 3.416, "c": 8.777}, "sites": [["Ta", "2c", 0.25, 0.25, 0.0715], ["Au", "2c", 0.25, 0.25, 0.396], ["Al", "2c", 0.25, 0.25, 0.7427]], "relaxed_in": "r²SCAN", "before_relaxation": {"source": "a calculated one from the Alexandria database", "space_group": "P4/nmm", "origin_choice": 2, "cell": {"a": 3.432, "c": 8.874}, "sites": [["Ta", "2c", 0.25, 0.25, 0.0718], ["Au", "2c", 0.25, 0.25, 0.3952], ["Al", "2c", 0.25, 0.25, 0.7442]]}}, "notes_on_the_results": {"notes": ["Another structure of this formula, one built by analogy with a form of TaCuAl, in space group Amm2, lies 74 meV per atom above the crystal.", "No lower state came from starting with parallel or opposed spins."]}, "run_times": {"relaxation_and_ground_state": ["The learned potential PET-MAD, first guess at the structure, which DFT may not use (6 atoms): 10 s on 4 vCPUs (Intel Xeon).", "Our DFT code, r²SCAN single point, 12 runs: from 6 s (6 atoms, 100 k-points, spin-polarised) to 19 s (12 atoms, 150 k-points, spin-polarised, light settings) on 4 vCPUs (AMD EPYC), summing to 2.2 min.", "Our DFT code, r²SCAN single point (12 atoms, 192 k-points, spin-polarised, light settings): 14 s on 16 vCPUs (AMD EPYC).", "Our DFT code, r²SCAN relaxation (6 atoms, 384 k-points, 6 steps): 13 s on 4 vCPUs (AMD EPYC).", "Our DFT code, r²SCAN relaxation (6 atoms, 800 k-points, 4 steps): 8 s on 16 vCPUs (AMD EPYC).", "Our DFT code, r²SCAN single point with band energies (6 atoms, 432 k-points, bands at 205 k-points): 15 s on 4 vCPUs (AMD EPYC).", "Our DFT code, r²SCAN single point with density of states (6 atoms, 216 k-points, 1,728-point k-mesh for the density of states): 11 s on 4 vCPUs (AMD EPYC).", "Our DFT code, r²SCAN+SOC single point with density of states (6 atoms, 216 k-points, 1,728-point k-mesh for the density of states): 11 s on 16 vCPUs (AMD EPYC).", "Together these used 21 vCPU-minutes."]}}